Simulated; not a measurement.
{"formula": "Li2PbPuSe4", "space_group": "P2/m", "property": "effective masses", "method": {"name": "r²SCAN without spin–orbit coupling or phonons, as the bare bands' conductivity masses, averaged over each edge's carriers at 300 K", "program": "The DFT code and BoltzTraP2 26.3.1", "known_error": "We have no test on magnets or on bands as narrow as its electrons', whose masses depend strongly on the functional, and whose real carriers often hop as small polarons."}, "notes": ["A carrier's mass is the harmonic mean over directions.", "The distance to the next band is the least at one k-point, among the states within 0.1 eV of the edge.", "The moments are held in their order, which a real crystal may have lost at 300 K. Another order, even of nearly the same energy, can halve or double a heavy mass.", "In reality an actinide's 5f bands are much changed by spin–orbit coupling and by correlation, which are left out, so the figures for any edge that is made of them are only a rough guide.", "The remaining notes are on the crystal's structure and ground state.", "A partly filled 5f shell has several states in r²SCAN, and a calculation can end in one that is up to 0.1 eV per atom above the lowest, with another gap and another ranking of the magnetic orders.", "r²SCAN puts the filled 5f levels of plutonium too high and the empty ones too low, so the real gap may be much wider than r²SCAN's.", "r²SCAN can choose the wrong magnetic order, or give one to a crystal that really has none."], "caution": "Some of these results are doubtful; see the notes after them.", "values": {"electron_mass_mₑ": 13, "electron_masses_by_direction_mₑ": {"at 6° from a": 11, "at 6° from the normal to the ab plane": 11, "along b": 19}, "electron_density_of_states_mass_mₑ": 14, "effective_density_of_conduction_states_at_300_K_per_cm3": 1.3e+21, "distance_to_the_next_conduction_band_of_its_spin_eV": 0.0, "hole_mass_mₑ": 0.93, "hole_masses_by_direction_mₑ": {"at 14° from the normal to the ab plane": 0.56, "along b": 0.9, "at 14° from a": 3.2}, "hole_density_of_states_mass_mₑ": 2.7, "effective_density_of_valence_states_at_300_K_per_cm3": 1.1e+20, "distance_to_the_next_valence_band_of_its_spin_eV": 0.0}, "structure": {"cell": {"a": 6.911, "b": 4.156, "c": 7.334, "beta": 110.68}, "sites": [["Li", "1a", 0, 0, 0], ["Li", "1f", 0, 0.5, 0.5], ["Pb", "1e", 0.5, 0.5, 0], ["Pu", "1g", 0.5, 0, 0.5], ["Se", "2m", 0.2433, 0, 0.7218], ["Se", "2n", 0.2447, 0.5, 0.2602]], "relaxed_in": "r²SCAN", "starting_structure": "a calculated one from the Alexandria database"}, "ground_state": {"method": "r²SCAN", "program": "dft", "energy_above_hull_meV_per_atom": 42, "magnetic_order": "antiferromagnetic"}, "notes_on_the_results": {"notes": ["The gap of these bands, 0.19 eV, is well under HSE06's, 0.34, so their edges may be other states than the real ones, or have other shapes.", "The magnetic cell is twice as large as the crystal's primitive cell. That folds the bands, so the next band can be the same one, brought from another wavevector.", "The remaining notes are on the crystal's structure and ground state.", "The ground state's moments on plutonium are the spins alone, without the orbital moments that spin–orbit coupling brings. The real moments on plutonium, and their order, may be quite different, or they may vanish."]}, "run_times": {"this_property": ["r²SCAN single point with band energies, 7 runs (16 atoms, 216 k-points, spin-polarised): from 5.4 min (bands at 42 k-points) to 9.3 min (bands at 320 k-points) on 16 vCPUs (Intel Xeon), summing to 48 min.", "BoltzTraP2, band interpolation and Boltzmann transport (16 atoms, 10 bands, 654 irreducible k-points): 20 s on 4 vCPUs (AMD EPYC).", "Together these used 13 vCPU-hours."]}}